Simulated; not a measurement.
{"formula": "CaZrV2O8", "space_group": "I-4m2", "property": "piezoelectric response", "method": {"name": "r²SCAN, from the Berry phases and stresses of strained cells, the Born charges and the vibrations at Γ, at 0 K", "program": "dft", "known_error": "In our tests of r²SCAN on three crystals like wurtzite, d₃₃ was 2 to 20% from the measured one, and a soft crystal's coefficients, or those whose electrons' and atoms' parts largely cancel, can be much further off."}, "notes": ["The coefficients are the independent ones of one domain, in Voigt's notation, with x along a and y in the plane of a and b. e is for a held strain, and d for a free crystal. Both change sign in the inverted crystal.", "The remaining notes are on the crystal's structure and ground state.", "In our tests on thirteen oxides of pentavalent V, the gap in r²SCAN was from 13% narrower than the measured one to 30% wider, and more often wider."], "caution": "Some of these results are doubtful; see the notes after them.", "values": {"largest_longitudinal_e_C_per_m2": 0.01, "largest_longitudinal_d_pC_per_N": 0.2, "largest_shear_d_pC_per_N": 1.2, "size_of_hydrostatic_d_pC_per_N": 0.0, "largest_longitudinal_g_mV_m_per_N": 1.5, "largest_thickness_coupling_k2_percent": 0.0, "largest_shear_thickness_coupling_k2_percent": 0.1, "largest_clamped_film_e31f_C_per_m2": 0.12, "largest_harvesting_figure_GPa": 0.08, "e_C_per_m2": {"e15": 0.05, "e31": -0.12}, "d_pC_per_N": {"d15": 1.1, "d31": -0.6}, "elastic_constants_GPa": {"C11": 262, "C12": 54.9, "C13": 91.6, "C33": 351, "C44": 48.3, "C66": 22.1}}, "structure": {"cell": {"a": 7.011, "c": 6.143}, "sites": [["Ca", "2a", 0, 0, 0], ["Zr", "2c", 0, 0.5, 0.25], ["V", "2b", 0, 0, 0.5], ["V", "2d", 0, 0.5, 0.75], ["O", "8i", 0.1964, 0, 0.6649], ["O", "8i", 0.3219, 0, 0.0612]], "relaxed_in": "r²SCAN", "starting_structure": "a calculated one from the Materials Project"}, "ground_state": {"method": "r²SCAN", "program": "dft", "energy_above_hull_meV_per_atom": 0, "magnetic_order": "none"}, "notes_on_the_results": {"notes": ["The longitudinal e is largest in size along (x, y, z) = (0.82, 0.00, 0.58), at −0.01 C/m². Of that, +0.04 comes from the electrons with the atoms held, and −0.05 from the atoms' shifts.", "A plate's most nearly longitudinal thickness vibration has a coupling k² of under 0.1%, however the plate is cut. A shear thickness vibration's k² is up to 0.1%, with the normal along a. Its motion is along (x, y, z) = (0.00, 0.00, 1.00), with an e of 0.05 C/m² in size and a stiffness at zero field of 48.3 GPa. The static permittivity along that normal is 12.7.", "In a film that its substrate holds in the plane, the transverse coefficient e₃₁,f, which is the charge on its faces for a stretch in the plane, is up to 0.12 C/m² in size, with the film's normal along c. With that normal, e₃₁,f is −0.12 C/m² for a stretch along (x, y, z) = (1.00, 0.00, 0.00), against +0.12 for one across that. Of the −0.12, +0.12 comes from the electrons with the atoms held, and −0.24 from the atoms' shifts, to which the vibration at 179 cm⁻¹ (53% Zr, 25% Ca and 12% V, by kinetic energy) gives −0.66. The harvesting figure e₃₁,f²/ε is up to 0.08 GPa, with the normal along c, where the film's relative permittivity is 21.1.", "In size, the largest longitudinal d is 0.2 pC/N, along (x, y, z) = (0.82, 0.00, 0.58). The largest voltage coefficient g of a plate with electrodes on its faces, which is d over the free crystal's permittivity, both along its normal, is 1.5 mV m/N, along (x, y, z) = (0.86, 0.00, 0.51). The largest shear coefficient of any cut is 1.2 pC/N in size, with the field along c, and the shear in the plane normal to the field. The crystal isn't polar, so an equal pressure on all sides gives no polarisation.", "The electrons' and the atoms' parts largely cancel, so e and the figures that follow from it are rough."]}, "run_times": {"this_property": ["r²SCAN DFPT Γ-point phonons, permittivity and Born charges with their ground state (12 atoms, 5×5×5 k-mesh, further k-points of its own for the field's response): 1.8 min on 4 vCPUs (Intel Xeon Platinum 8488C).", "r²SCAN single point with Berry-phase polarisation, 5 runs (12 atoms, 5×5×5 k-mesh): 10 to 16 s each on 4 vCPUs (AMD EPYC), summing to 66 s.", "Together these used 12 vCPU-minutes."]}}